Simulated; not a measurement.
{"title": "On bare bixbyite Sc₂O₃(111), SF₄ hands one F to one Sc atom, while the rest of it bonds to an O atom", "sort": "barrier of a ligand's transfer to an oxide", "process": "A model of a step in thermal atomic layer etching. Materials and reagents are varied systematically, so this pair needn't be a known or workable etch.", "equation": "O* + SF₄ → O–SF₃* + F*", "notation": "A star marks what is bound to the surface. Each gas is the one written molecule, though some would condense or form dimers, as those of Al and Ga do strongly.", "surface": "bare bixbyite Sc₂O₃(111). The reacting atom is one of the top Sc atoms, chosen for its low coordination. It starts with 5 O as neighbours. Only paths that hand the ligand to that atom were searched.", "series": [{"series": "On oxides, SF₄ hands one F to a metal atom, while the rest of it bonds to an O atom", "what_changes": "the surface", "here": "bare bixbyite Sc₂O₃(111)"}, {"series": "On the (111) face of a bixbyite oxide, SF₄ hands one F to a metal atom, while the rest of it bonds to an O atom", "what_changes": "the compound", "here": "Sc₂O₃"}, {"series": "On bare bixbyite Sc₂O₃(111), a reagent hands one F to one Sc atom, while the rest of it bonds to an O atom", "what_changes": "the reagent", "here": "SF₄"}, {"series": "On bare bixbyite Sc₂O₃(111), MF₄ hands one F to one Sc atom, while the rest of it bonds to an O atom", "what_changes": "the central atom M", "here": "S"}], "method": {"slab": "The slab was cut from the crystal, at r²SCAN+rVV10's lattice, as a stoichiometric and nonpolar one whose ending the learned potential PET-MAD chose. Both its sides were relaxed in r²SCAN+rVV10 before its lowest atoms were held. For this record DFT relaxed all but the 34 held atoms of the slab's 120 (Sc₄₈O₇₂), in a periodic cell of 13.88 by 13.88 Å at 60° (1.67 nm²) that is 22.5 Å high.", "dft": "Plane-wave PAW DFT, with a cutoff of 570 eV (around which the plane waves fade out), the Γ point alone, Gaussian smearing of 0.02 eV and a dipole correction. Each gas is one molecule in a box, at the same cutoff. Structures were converged on r²SCAN+rVV10's own forces, to 0.03 eV/Å unless a doubt says otherwise, by our optimiser, in which a learned potential only chooses the next point. Each energy is then a single point with a search for lower electronic states, magnetic ones included. The values in HSE06-D3(BJ), rev-vdW-DF2, RPBE and ωB97M-V are such single points on r²SCAN+rVV10's structures, and not those methods' own minima or saddles. RPBE has no dispersion term, so can put a state that dispersion binds, as it does a large adsorbed molecule, far too high.", "search": "Paths were searched with the potential PET-MAD (PET-MAD-S 1.6, learned from r²SCAN without spin), with D3(BJ) added. From 32 choices of reacting atoms it relaxed 218 poses with the bonds half made, tried to climb from 37 of them to saddles, and drove the bonds from 52 other starts, and found 13 paths, repeats included. The choices were of these sorts: S goes to a bridging O of the same Sc atom; S goes to a bridging O that isn't bonded to that Sc atom. 3 of the lowest paths were then tried in DFT. The record gives one that runs downhill from the gas if there is one, and otherwise the lowest, preferring those without side reactions. Each saddle has a negative curvature in DFT, and was followed down on both sides. A lower path, or another reaction altogether, may exist. The chosen path began with the reagent's centre already on the anion, so DFT also sought the way there, by drawing that bond apart.", "zero_point_terms": "They are harmonic, from the vibrations of 13 atoms at and around the reacting bonds, with all the others held.", "warnings": "The optimiser's points go through the program's interface for dynamics, which can warn of a trajectory's energy whenever the search jumps to an unrelated structure. A real change of electronic state at a given structure shows against its single point, and is then listed as a doubt."}, "known_errors": ["This sort of step hasn't been checked against measurements on surfaces.", "A search with twice the effort and another seed led DFT to a highest saddle or a product over 0.1 eV lower in 8 of 28 repeated cases (by up to 1.19 eV), and to another sort of outcome in 3. On bare oxides alone, it found a lower one in 4 of 7. A finer k-mesh changed 14 cases' energies by 0.003 eV on average (0.4% of their mean size), and by at most 0.01.", "Molecules and crystals passed our check of the changes between like cases, against measured or tabulated enthalpies, which include the vibrations that these energies lack. r²SCAN+rVV10's mean errors, with their shares of the enthalpies' mean size, were 0.17 eV (5%) for 19 sublimations of halides, 0.10 eV (9%) for 13 gaseous dimers and adducts, 0.31 eV (33%) for 9 gas reactions that each exchange two to four F for Cl (half of it from InF₃ alone) and 0.33 eV (35%) for 4 reactions that form gaseous acetylacetonates. In the first two groups its values mostly lie above the enthalpies. On r²SCAN+rVV10's structures the four shares were 4, 8, 50 and 52% in HSE06-D3(BJ); 11, 10, 39 and 46% in rev-vdW-DF2; 43, 42, 41 and 53% in RPBE; 4, 5, 35 and 24% in ωB97M-V.", "Energies are electronic ones, extrapolated to no smearing, with no zero-point, thermal or entropy terms and no spin–orbit coupling. They hold for this slab and coverage, and the slab's size wasn't varied for this case.", "Products in which the halogen has also taken the site of one of the surface's O weren't sought, so the series leave out the few that turned up. "], "doubts": ["Some of these results are doubtful; see the notes after them."], "reacting_bonds": {"site_and_mechanism": "S goes to a bridging O of the same Sc atom", "bonds_to_form": ["F122–Sc23", "S121–O101"], "bonds_to_break": ["S121–F122"], "bonds_free_to_break_or_stay": ["O101–Sc23"]}, "outcome": "One saddle was found on the path.", "values": [{"quantity": "barrier", "definition": "The energy of the saddle less that of the path's start.", "eV": {"r²SCAN+rVV10": 0.04, "HSE06-D3(BJ)": 0.04, "rev-vdW-DF2": 0.05, "RPBE": 0.03, "ωB97M-V": 0.01}, "agreement": "The slab's 4 methods with dispersion span 0.04 eV.", "zero_point_term_to_add_eV": {"r²SCAN+rVV10": -0.01}}, {"quantity": "saddle's energy from the gas", "definition": "The energy of the saddle less that of the reactants apart. It's negative where the saddle lies below the gas's level.", "eV": {"r²SCAN+rVV10": -1.1, "HSE06-D3(BJ)": -0.95, "rev-vdW-DF2": -0.88, "RPBE": 0.05, "ωB97M-V": -0.87}, "agreement": "The slab's 4 methods with dispersion agree on the sign, and span 0.23 eV, or 21% of r²SCAN+rVV10's value. RPBE, without dispersion, has the opposite sign to r²SCAN+rVV10.", "zero_point_term_to_add_eV": {"r²SCAN+rVV10": 0.0}}, {"quantity": "reverse barrier", "definition": "The energy of the saddle less that of the path's end.", "eV": {"r²SCAN+rVV10": 0.81, "HSE06-D3(BJ)": 0.88, "rev-vdW-DF2": 0.77, "RPBE": 1.01, "ωB97M-V": 0.99}, "agreement": "The slab's 4 methods with dispersion span 0.22 eV, or 27% of r²SCAN+rVV10's value.", "zero_point_term_to_add_eV": {"r²SCAN+rVV10": -0.01}}, {"quantity": "adsorption energy", "definition": "The energy of the path's start less that of the reactants apart. It's negative where the gas binds. That state is a chemically bound adduct, with S121–O101 formed. Only places near the reacting sites were searched.", "eV": {"r²SCAN+rVV10": -1.14, "HSE06-D3(BJ)": -0.99, "rev-vdW-DF2": -0.93, "RPBE": 0.02, "ωB97M-V": -0.88}, "agreement": "The slab's 4 methods with dispersion agree on the sign, and span 0.26 eV, or 23% of r²SCAN+rVV10's value.", "zero_point_term_to_add_eV": {"r²SCAN+rVV10": 0.01}}, {"quantity": "reaction energy", "definition": "The energy of the path's end less that of the reactants apart. It's negative where the step releases energy. The product is the minimum in which this path ends, and may not be the lowest.", "eV": {"r²SCAN+rVV10": -1.91, "HSE06-D3(BJ)": -1.84, "rev-vdW-DF2": -1.65, "RPBE": -0.97, "ωB97M-V": -1.86}, "agreement": "The slab's 4 methods with dispersion agree on the sign, and span 0.26 eV, or 14% of r²SCAN+rVV10's value. RPBE, without dispersion, has the same sign as r²SCAN+rVV10.", "zero_point_term_to_add_eV": {"r²SCAN+rVV10": 0.02}}, {"quantity": "reaction energy to the lowest product found", "definition": "The same equation's energy, to the lowest product of a separate search over sites and conformers, which a learned potential proposed and DFT relaxed. No path to that product was calculated. This case's series take this value. Its route or site: S goes to a bridging O of the same Sc atom. In it Sc23 is bonded to O100, O83, O74, O101, O104 and F122; O104 is bonded to S121, Sc23, Sc43 and Sc37; S121 is bonded to O104, F125, F122 and F123; F124 is bonded to Sc27 and Sc22. In that product the ligand is mainly on another metal atom than the reacting one.", "eV": {"r²SCAN+rVV10": -2.72, "HSE06-D3(BJ)": -2.63, "rev-vdW-DF2": -2.4, "RPBE": -1.61, "ωB97M-V": -2.65}, "agreement": "The slab's 4 methods with dispersion agree on the sign, and span 0.32 eV, or 12% of r²SCAN+rVV10's value. RPBE, without dispersion, has the same sign as r²SCAN+rVV10."}], "rate_constants": {"about": "log₁₀ of rates in s⁻¹ over one saddle at one site, by harmonic transition-state theory. Each takes its method's energies, and r²SCAN+rVV10's quantum vibrations of the atoms that the zero-point terms cover, with those under 50 cm⁻¹ raised to that. The spread is that of the methods with dispersion. It isn't the whole error, since tunnelling, other paths, anharmonic motion and the other atoms' entropy are left out. None is given where a barrier is too low for the theory, or from a molecule that the method binds by under 3kT. They haven't been checked against measurements, and aren't rates of growth or etching.", "tables": [{"of": "From the path's start over the saddle. The molecule can desorb instead, so this doesn't rank gases by how readily they react.", "rates": [{"celsius": 150, "log10_per_second": {"r²SCAN+rVV10": null, "HSE06-D3(BJ)": null, "rev-vdW-DF2": 12.0, "RPBE": null, "ωB97M-V": null}}]}, {"of": "Backwards from the path's end over the saddle.", "rates": [{"celsius": 150, "log10_per_second": {"r²SCAN+rVV10": 2.5, "HSE06-D3(BJ)": 1.6, "rev-vdW-DF2": 2.9, "RPBE": 0.1, "ωB97M-V": 0.4}, "spread_in_decades": 2.5}, {"celsius": 250, "log10_per_second": {"r²SCAN+rVV10": 4.3, "HSE06-D3(BJ)": 3.6, "rev-vdW-DF2": 4.7, "RPBE": 2.4, "ωB97M-V": 2.6}, "spread_in_decades": 2.1}, {"celsius": 350, "log10_per_second": {"r²SCAN+rVV10": 5.6, "HSE06-D3(BJ)": 5.0, "rev-vdW-DF2": 5.9, "RPBE": 3.9, "ωB97M-V": 4.1}, "spread_in_decades": 1.8}]}]}, "notes": ["The ligand lands beside the reacting atom, on Sc27 and Sc22, and not Sc23.", "The bond S121–O101 is already made at the path's start, so the reagent is chemically bound there. Any barrier on the way into that adduct is unknown."], "states": {"about": "All of these are r²SCAN+rVV10's, unless a key names another method. An atom's number is its place in the cell, and a bonded neighbour is any atom within about 1.3 times the sum of the covalent radii, which at a saddle can be a mere contact. Energies count from the surface before the step, with any arriving gas far away. An imaginary wavenumber is from DFT's curvature along a direction that the optimiser's model gave, so its size is a lower limit. A slab's gap and edges are those of the whole thin slab at its k-points, surface states and underside included, so they aren't the material's own. Where a molecule has no bound empty level, its LUMO is a state of its box. The dipole is the whole cell's, and is positive where its positive end is on top. A bond is called parted once it's over a fifth longer than at first, so its atoms can still be bonded neighbours.", "in_order": [{"state": "the surface before the step", "is": "a minimum", "lengths_Å": {"O101–Sc23": 2.09}, "bonded_neighbours_Å": {"Sc23": "O100 2.03, O74 2.04, O104 2.08, O101 2.09, O83 2.23", "O101": "Sc27 2.07, Sc33 2.08, Sc23 2.09"}, "bader_charges_e": {"Sc23": 2.08, "O101": -1.4}, "gap_eV": {"r²SCAN+rVV10": 4.13, "HSE06-D3(BJ)": 5.11}, "band_edges_from_the_vacuum_eV": {"r²SCAN+rVV10": {"highest_filled": -6.4, "lowest_empty": -2.26}, "HSE06-D3(BJ)": {"highest_filled": -7.08, "lowest_empty": -1.97}}, "dipole_e_Å": 0.0}, {"state": "the arriving gas", "is": "a molecule of SF₄", "lengths_Å": {"S121–F122": 1.66}, "bonded_neighbours_Å": {"S121": "F124 1.56, F125 1.56, F123 1.66, F122 1.66", "F122": "S121 1.66"}, "bader_charges_e": {"S121": 2.69, "F122": -0.66}, "homo_lumo_gap_eV": {"r²SCAN+rVV10": 5.68, "HSE06-D3(BJ)": 7.03}}, {"state": "the path's start", "is": "a minimum", "energy_eV": -1.14, "lengths_Å": {"F122–Sc23": 2.2, "S121–O101": 1.79, "S121–F122": 1.88, "O101–Sc23": 2.24}, "bonded_neighbours_Å": {"Sc23": "O100 1.95, O104 2.07, O74 2.09, O83 2.21, O101 2.24, F122 2.20, S121 3.01", "O101": "S121 1.79, Sc33 2.17, Sc23 2.24, Sc27 2.30", "S121": "F124 1.66, F125 1.66, F123 1.71, F122 1.88, O101 1.79, Sc23 3.01, Sc33 3.13", "F122": "S121 1.88, Sc23 2.20"}, "bader_charges_e": {"Sc23": 2.1, "O101": -1.25, "S121": 2.27, "F122": -0.67, "sum over the atoms from the gas": -0.38}, "gap_eV": {"r²SCAN+rVV10": 4.16, "HSE06-D3(BJ)": 5.15}, "dipole_e_Å": -0.58, "other_bonds_since_the_reactants": "Sc23–S121, Sc27–F124, Sc33–S121 and Sc33–F123 formed"}, {"state": "the saddle", "is": "a saddle", "energy_eV": -1.1, "lengths_Å": {"F122–Sc23": 2.31, "S121–O101": 1.76, "S121–F122": 2.03, "O101–Sc23": 2.27}, "angles_deg": {"S121–F122–Sc23": 86, "O101–Sc23–F122": 65, "F122–S121–O101": 81, "Sc23–O101–S121": 94}, "imaginary_wavenumber_per_cm": 83, "bonded_neighbours_Å": {"Sc23": "O100 1.94, O104 2.09, O74 2.09, O83 2.20, O101 2.27, F122 2.31, S121 2.98", "O101": "S121 1.76, Sc33 2.17, Sc23 2.27, Sc27 2.28", "S121": "F124 1.61, F125 1.68, F123 1.68, F122 2.03, O101 1.76, Sc23 2.98", "F122": "S121 2.03, Sc23 2.31"}, "bader_charges_e": {"Sc23": 2.1, "O101": -1.26, "S121": 2.34, "F122": -0.72, "sum over the atoms from the gas": -0.38}, "gap_eV": {"r²SCAN+rVV10": 4.17, "HSE06-D3(BJ)": 5.16}, "dipole_e_Å": -0.56, "other_bonds_since_the_reactants": "Sc27–F124 and Sc33–F123 formed"}, {"state": "the path's end", "is": "a minimum", "energy_eV": -1.91, "lengths_Å": {"F122–Sc23": 3.69, "S121–O101": 1.64, "S121–F122": 3.64, "O101–Sc23": 2.26}, "bonded_neighbours_Å": {"Sc23": "O100 1.95, O74 2.02, O104 2.06, O83 2.13, O101 2.26", "O101": "S121 1.64, Sc23 2.26, Sc33 2.41, Sc27 2.50", "S121": "F124 1.59, F123 1.62, F125 1.69, O101 1.64", "F122": "Sc27 2.12, Sc22 2.27"}, "bader_charges_e": {"Sc23": 2.06, "O101": -1.35, "S121": 2.53, "F122": -0.82, "sum over the atoms from the gas": -0.3}, "gap_eV": {"r²SCAN+rVV10": 3.32, "HSE06-D3(BJ)": 4.5}, "dipole_e_Å": -0.41, "other_bonds_since_the_reactants": "Sc22–F122, Sc27–F122 and Sc33–F123 formed, and Sc27–O101 parted"}]}, "structures": {"about": "Positions in Å of the reacting groups and the atoms that hold them, with the vacuum along +z. The minima and saddles are r²SCAN+rVV10's. The slab is periodic in its plane, so two bonded atoms may be printed a cell apart.", "the path's start": "Sc22 15.60 10.59 12.68; Sc23 18.80 10.98 12.86; Sc27 17.38 14.09 12.61; Sc33 21.15 14.24 12.81; O74 19.23 11.01 10.81; O83 17.05 12.08 12.07; O100 17.38 9.67 13.16; O101 19.35 13.11 13.27; O104 20.62 10.04 13.17; S121 19.38 12.95 15.05; F122 18.04 11.66 14.81; F123 20.45 14.29 15.09; F124 18.10 14.00 14.97; F125 19.13 13.08 16.69", "the saddle": "Sc22 15.61 10.61 12.70; Sc23 18.76 11.02 12.85; Sc27 17.34 14.06 12.60; Sc33 21.16 14.24 12.80; O74 19.23 11.01 10.81; O83 17.03 12.06 11.97; O100 17.40 9.68 13.17; O101 19.33 13.19 13.28; O104 20.60 10.08 13.17; S121 19.29 12.99 15.02; F122 17.57 12.02 14.55; F123 20.63 14.00 15.11; F124 18.29 14.25 15.03; F125 19.14 13.07 16.69", "the path's end": "Sc22 15.62 10.79 12.86; Sc23 18.85 10.95 12.73; Sc27 17.09 13.98 12.68; Sc33 21.16 14.24 12.78; O74 19.29 10.96 10.76; O83 17.18 12.01 11.92; O100 17.42 9.78 13.33; O101 19.22 13.02 13.56; O104 20.66 10.06 13.16; S121 19.28 12.93 15.19; F122 15.88 12.77 13.93; F123 20.64 13.83 15.15; F124 18.16 14.05 15.29; F125 19.42 13.12 16.87"}, "notes_on_the_results": {"doubts": ["One of the potential's lowest adsorbed complexes reacted as DFT relaxed it, by this step or another, so there may be a way with no barrier.", "The scan of the way into the adduct rose to about the highest given state's energy or above, and the way in from beyond its end wasn't calculated. So a higher saddle further out isn't ruled out."]}, "run_times": ["search for a molecule's low forms with the learned potential OrbMol-v2 (5 atoms): 15 s on 8 vCPUs (AMD EPYC).", "search for the step's paths with the learned potential PET-MAD and D3(BJ) (125 atoms): 9,590 s on 16 vCPUs (AMD EPYC).", "r²SCAN+rVV10 relaxation, with the learned potential PET-MAD choosing the steps, 8 runs (120 to 125 atoms): 53 to 192 s each on 16 vCPUs (AMD EPYC, Intel Xeon, Intel Xeon 6975P-C).", "r²SCAN+rVV10 single point, with a search for lower electronic states, 11 runs (120 to 125 atoms): 82 to 313 s each on 16 vCPUs (AMD EPYC, AMD EPYC 9755, Intel Xeon, Intel Xeon 6975P-C, Intel Xeon Platinum 8488C).", "r²SCAN+rVV10 relaxation of a molecule in the DFT code, with the learned potential PET-MAD choosing the steps (5 atoms): 18 s on 8 vCPUs (AMD EPYC).", "r²SCAN+rVV10 single point of a molecule in the DFT code, with a search for lower electronic states (5 atoms): 20 s on 8 vCPUs (AMD EPYC).", "r²SCAN+rVV10 search for saddles and their ends in the DFT code, with the learned potential PET-MAD choosing the steps, 2 runs (125 atoms): 934 to 4,083 s each on 16 vCPUs (Intel Xeon 6975P-C).", "search for the lowest product with the learned potential PET-MAD and D3(BJ) (125 atoms): 676 s on 16 vCPUs (AMD EPYC).", "rev-vdW-DF2 single point, with a search for lower electronic states, 2 runs (120 to 125 atoms): 50 to 82 s each on 16 vCPUs (AMD EPYC, Intel Xeon 6975P-C).", "RPBE single point, with a search for lower electronic states, 2 runs (120 to 125 atoms): 34 to 81 s each on 16 vCPUs (AMD EPYC, Intel Xeon Platinum 8488C).", "HSE06-D3(BJ) single point, with a search for lower electronic states, 2 runs (120 to 125 atoms): 18 to 19 s each on one H100.", "ωB97M-V single point, with a search for lower electronic states, 2 runs (120 to 125 atoms): 35 to 49 s each on one H100.", "rev-vdW-DF2 single point of a molecule in the DFT code, with a search for lower electronic states (5 atoms): 12 s on 8 vCPUs (AMD EPYC).", "RPBE single point of a molecule in the DFT code, with a search for lower electronic states (5 atoms): 6 s on 8 vCPUs (AMD EPYC).", "HSE06-D3(BJ) single point of a molecule in the DFT code, with a search for lower electronic states (5 atoms): 25 s on 8 vCPUs (AMD EPYC).", "ωB97M-V single point of a molecule in the DFT code, with a search for lower electronic states (5 atoms): 76 s on 8 vCPUs (AMD EPYC).", "rev-vdW-DF2 single points on 3 structures in the DFT code, with a search for lower electronic states (125 atoms): 375 s on 16 vCPUs (Intel Xeon).", "RPBE single points on 3 structures in the DFT code, with a search for lower electronic states (125 atoms): 297 s on 16 vCPUs (Intel Xeon).", "HSE06-D3(BJ) single points on 3 structures in the DFT code, with a search for lower electronic states (125 atoms): 57 s on one H100.", "ωB97M-V single points on 3 structures in the DFT code, with a search for lower electronic states (125 atoms): 196 s on one H100.", "r²SCAN+rVV10 force constants by finite differences in the DFT code, 4 runs (120 to 125 atoms): 404 to 1,357 s each on 16 vCPUs (AMD EPYC, Intel Xeon).", "r²SCAN+rVV10 force constants by finite differences in the DFT code (5 atoms): 120 s on 8 vCPUs (AMD EPYC)."]}